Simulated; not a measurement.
{"conductor": "Cu (fcc)", "grain_boundary": "asymmetric 35.4° boundary (1 -4 1)/(-11 -4 5) (Σ27)", "guest": "O", "series": ["One O atom in each repeat of the asymmetric 35.4° boundary (1 -4 1)/(-11 -4 5) (Σ27) of Cu (fcc)"], "method_of_the_energies": "Plane-wave PAW DFT in our DFT code, at 0 K, without vibrations or spin–orbit coupling. The periodic cell has 230 atoms, and two boundaries about 16 Å apart, which an inversion makes alike. r²SCAN relaxed its atoms (to 0.015 eV/Å, on a coarser mesh, and without the program's test for saddles) and its third vector. The energies are single points on a mesh of 24 k-points in the whole zone, in a single layer along the normal, with a Gaussian smearing of 0.15 eV extrapolated to none, and with the search for lower electronic states on. Those in PBEsol and RPBE are on r²SCAN's structures, scaled evenly to each method's own bulk volume. The plane waves fade out smoothly around 540 eV in r²SCAN, 510 eV in PBEsol and 510 eV in RPBE. The segregation energy is the cost of moving the guest to the boundary from the perfect crystal, so a negative one favours the boundary. In the perfect crystal the guest has the lowest of 3 forms that r²SCAN relaxed, in holes that a learned potential proposed or in an atom's place. That cell is fixed, and has 144 sites and 78 k-points. Any of the host's atoms that are gained or lost count at the bulk's energy. The clean boundary has the same cutoffs and k-points.", "method_of_the_resistance": "Landauer transmission at zero bias between two semi-infinite perfect crystals, from plane-wave PAW DFT in our DFT code, in r²SCAN, PBEsol and LAK (the meta-GGA of Lebeda, Aschebrock and Kümmel), all on one structure. The junction's potential comes from a slab of 332 atoms, with about 15 Å or more of each crystal, k-points that span 38 Å or more, a Gaussian smearing of 0.1 eV and no search for lower electronic states. Each crystal's potential comes from a bulk run of its own. The plane waves fade out smoothly around 540 eV in r²SCAN, 510 eV in PBEsol and 570 eV in LAK. The conductance per area, G, is averaged over the electrons' energies at 300 K, with the atoms at rest, and is summed over 72 inequivalent k-points in r²SCAN, on a fixed mesh of 14×10. With G₁ and G₂ the perfect crystals' ballistic conductances, the specific resistance is 1/G − (1/G₁ + 1/G₂)/2, a formula that takes the arriving electrons' directions to be randomised. 1 fΩ m² is 10⁻¹⁵ Ω m². The junction is one boundary of the periodic cell, cut midway to the next on each side, and not relaxed again. The program's second, refined self-consistent run was left out.", "structure_found_by": "The clean boundary is the lowest that r²SCAN relaxed after a search on learned potentials. The learned potential PET-MAD relaxed one O atom in each of 158 of the boundary's holes, which gave 91 unlike sites that lie within 4 Å of its plane and beside a disturbed atom. This series takes that potential's three lowest, and others spread evenly over its ranks. This one was number 2 from the lowest, and r²SCAN relaxed it, with no annealing. The guests repeat with the cell.", "tests": "For three lone O and C atoms at such boundaries in Ru and Cu, finer meshes at the boundary changed the segregation energy by at most 0.025 eV (2.5%). A finer sum over k-points, with 15 Å of each crystal in place of 11, changed the added resistance by at most 3% of itself. Thicker grains weren't tested with a guest. Without one, grains about 1.7 times as thick changed the resistance by 7% in MoSi2, by 4% in Cu and by under 2% in seven other conductors. On 15 ordered grain boundaries in 11 conductors, 25 Å of each crystal in the slab changed the resistance by at most 0.5%. As a second code, SIESTA with TBtrans repeated 21 of our smaller general boundaries and faults in PBEsol, on the same structures and by the same formula. Of those, 9 had guests, and all were drawn at random. Our DFT code's whole resistance differed from SIESTA's by a median 0.9%, and by at most 19%.", "lab_check": "We found no usable measurement of what a known amount of an impurity adds to a boundary's resistance. On elemental metals' clean boundaries this method missed its lab check, as in earlier studies, since real polycrystals resisted up to several times as much. These energies haven't been compared with measurements.", "geometry": {"chosen": "At random, from the boundaries with unlike planes on the two sides that fit a small periodic cell, are turned by over 15° and lie over 10° from a symmetric one, leaving out those near Σ3 to Σ11. It stands for a general boundary, but isn't a draw from a real film's.", "lower grain": {"plane": "(1 -4 1)", "along_x": "[1 0 -1]"}, "upper grain": {"plane": "(-11 -4 5)", "along_x": "[1 -4 -1]"}, "disorientation_deg": 35.4, "that_smallest_equivalent_rotation's_axis_from_the_boundary's_normal_deg": 18, "sigma": 27, "largest_strain_of_either_grain_in_the_plane_percent": 0.0, "r²SCAN_lattice_constants_A": [3.576, 3.576, 3.576]}, "guests_per_nm2": 1.23, "segregation_energy_eV": {"r²SCAN": -1.34, "PBEsol": -1.37, "RPBE": -1.12}, "resistance": {"r²SCAN": {"specific_resistance_fOhm_m2": 0.295, "conductance_per_fOhm_m2": 0.8477, "perfect_crystal's_ballistic_conductance_per_fOhm_m2": 1.13, "percent_of_channels_reflected": 25.0, "percent_that_must_reflect_for_want_of_a_channel_at_the_same_wavevector_of_this_cell": 3.0, "change_in_the_resistance_on_every_other_k_point_percent": 0.1}, "PBEsol": {"specific_resistance_fOhm_m2": 0.294, "conductance_per_fOhm_m2": 0.8504, "perfect_crystal's_ballistic_conductance_per_fOhm_m2": 1.13, "percent_of_channels_reflected": 25.0, "percent_that_must_reflect_for_want_of_a_channel_at_the_same_wavevector_of_this_cell": 3.0, "change_in_the_resistance_on_every_other_k_point_percent": 0.0}, "LAK": {"specific_resistance_fOhm_m2": 0.301, "conductance_per_fOhm_m2": 0.8425, "perfect_crystal's_ballistic_conductance_per_fOhm_m2": 1.13, "percent_of_channels_reflected": 25.4, "percent_that_must_reflect_for_want_of_a_channel_at_the_same_wavevector_of_this_cell": 3.0, "change_in_the_resistance_on_every_other_k_point_percent": 0.1}}, "its_range_across_methods_as_percent_of_their_mean": 2.4, "resistivity_that_one_such_boundary_across_a_line_every_10_nm_would_add_uOhm_cm": {"r²SCAN": 2.95, "PBEsol": 2.94, "LAK": 3.01}, "the_clean_boundary": {"r²SCAN_energy_J_m2": 1.03, "specific_resistance_fOhm_m2": {"r²SCAN": 0.167, "PBEsol": 0.168, "LAK": 0.171}}, "added_resistance": {"fOhm_m2": {"r²SCAN": 0.128, "PBEsol": 0.126, "LAK": 0.13}, "as_percent_of_the_clean": {"r²SCAN": 76.8, "PBEsol": 75.1, "LAK": 75.8}, "agreement": "Every method has the resistance rise.", "fOhm_m2_on_every_other_k_point": {"r²SCAN": 0.129, "PBEsol": 0.127, "LAK": 0.131}}, "the_boundary": {"about": "In r²SCAN, against the perfect crystal with as many atoms. An atom is disturbed if its dozen or so nearest neighbours lie, as a root mean square, over 0.25 Å from their places on either side. Those counts, the distances and the holes are of the host's atoms alone. A guest's neighbours reach to 1.25 times its shortest bond to another element, allowing for the atoms' sizes.", "guests": [{"height_over_the_boundary's_plane_A": 0.2, "neighbours_A": [["Cu", 2.01], ["Cu", 2.01], ["Cu", 2.09], ["Cu", 2.11], ["Cu", 2.13], ["Cu", 2.19]], "Voronoi_volume_A3": 9.3, "Bader_charge_e": -1.12}], "the_guest_in_the_bulk": {"sort": "an added atom", "neighbours_A": [["Cu", 1.96], ["Cu", 1.96], ["Cu", 1.97], ["Cu", 1.97], ["Cu", 1.97], ["Cu", 1.97]], "Voronoi_volume_A3": 7.6, "Bader_charge_e": -1.17}, "farthest_that_a_host_atom_moved_A": 0.19, "with_the_guests": {"repeat's_area_A2": 81.4, "excess_volume_A3_per_A2": 0.37, "disturbed_atoms_per_nm2": 46.7, "thickness_of_their_layer_A": 6.3, "change_in_pairs_within_3.05_A_per_nm2": {"Cu–Cu": -12.3}, "shortest_distances_A": {"Cu–Cu": {"here": 2.3, "in_the_bulk": 2.53}}, "roomiest_hole's_distance_to_its_atoms_A": {"here": 2.02, "in_the_bulk": 1.79}}, "clean": {"repeat's_area_A2": 81.4, "excess_volume_A3_per_A2": 0.3, "disturbed_atoms_per_nm2": 46.7, "thickness_of_their_layer_A": 6.3, "change_in_pairs_within_3.05_A_per_nm2": {"Cu–Cu": -11.1}, "shortest_distances_A": {"Cu–Cu": {"here": 2.29, "in_the_bulk": 2.53}}, "roomiest_hole's_distance_to_its_atoms_A": {"here": 1.98, "in_the_bulk": 1.79}}}, "structure": {"repeat_in_the_plane_A": [[7.5851, 0.0, 0.0], [2.5284, 10.727, 0.0]], "lower_crystal": {"fills_the_heights_below_A": -0.211, "vectors_A": [[-2.5284, 0.0, 0.0], [0.0, -10.727, 0.0], [1.2642, -4.1716, 0.4214]], "atoms_A": [["Cu", 3.793, 10.727, 0.0]]}, "atoms_between_A": [["Cu", 1.271, -0.004, -0.004], ["Cu", 3.793, 0.0, 0.0], ["Cu", 6.314, 0.004, 0.004], ["Cu", 7.575, 6.561, 0.434], ["Cu", 2.522, 6.563, 0.438], ["Cu", 5.051, 6.562, 0.441], ["Cu", 3.806, 2.369, 0.822], ["Cu", 1.289, 2.374, 0.834], ["Cu", 6.335, 2.377, 0.834], ["Cu", 2.507, 8.935, 1.283], ["Cu", 7.567, 8.946, 1.287], ["Cu", 5.033, 8.944, 1.31], ["Cu", 3.799, 4.746, 1.657], ["Cu", 1.276, 4.756, 1.662], ["Cu", 6.341, 4.76, 1.662], ["Cu", 7.613, 0.573, 2.075], ["Cu", 5.054, 0.582, 2.092], ["Cu", 2.54, 0.572, 2.125], ["Cu", 8.823, 7.152, 2.529], ["Cu", 3.785, 7.136, 2.553], ["Cu", 6.326, 7.169, 2.554], ["Cu", 7.629, 2.985, 2.93], ["Cu", 5.052, 2.965, 2.939], ["Cu", 2.563, 2.931, 2.974], ["Cu", 6.308, 9.527, 3.433], ["Cu", 3.709, 9.508, 3.435], ["Cu", 8.8, 9.521, 3.445], ["Cu", 5.095, 5.357, 3.712], ["Cu", 2.529, 5.265, 3.745], ["Cu", 7.618, 5.385, 3.788], ["Cu", 6.401, 1.17, 4.082], ["Cu", 1.296, 1.163, 4.223], ["Cu", 3.857, 1.158, 4.25], ["Cu", 2.428, 7.67, 4.592], ["Cu", 5.082, 7.748, 4.674], ["Cu", 7.563, 7.728, 4.778], ["Cu", 6.315, 3.68, 4.936], ["Cu", 1.264, 3.477, 5.101], ["Cu", 3.791, 3.455, 5.218], ["Cu", 4.936, 10.098, 5.485], ["Cu", 7.432, 10.099, 5.628], ["Cu", 2.436, 10.255, 5.649], ["Cu", 3.867, 5.914, 5.651], ["Cu", 8.909, 5.737, 5.892], ["Cu", 6.433, 5.97, 6.048], ["Cu", 5.637, 1.781, 6.17], ["Cu", 3.53, 8.23, 6.595], ["Cu", 1.011, 1.611, 6.636], ["Cu", 3.354, 1.291, 6.665], ["Cu", 5.972, 8.42, 7.032], ["Cu", 7.155, 3.494, 7.146], ["O", 8.657, 9.791, 7.192], ["Cu", 4.869, 4.506, 7.3], ["Cu", 8.321, 7.634, 7.308], ["Cu", 2.472, 3.587, 7.511], ["Cu", 2.86, 6.115, 7.71], ["Cu", 4.269, 10.254, 7.825], ["Cu", 6.899, 0.831, 8.088], ["Cu", 4.867, 2.331, 8.315], ["Cu", 8.281, 5.241, 8.332], ["Cu", 7.108, 10.489, 8.402], ["Cu", 6.175, 6.418, 8.47], ["Cu", 9.725, 9.155, 8.767], ["Cu", 4.23, 7.843, 8.813], ["Cu", 2.761, 1.398, 9.054], ["Cu", 0.692, 2.68, 9.145], ["Cu", 6.231, 4.091, 9.403], ["Cu", 4.144, 5.424, 9.576], ["Cu", 7.402, 8.24, 9.662], ["Cu", 1.95, 6.916, 9.729], ["Cu", 5.383, 9.661, 9.935], ["Cu", 0.734, 0.307, 10.058], ["Cu", 6.204, 1.703, 10.259], ["Cu", 1.969, 4.465, 10.366], ["Cu", 4.061, 3.116, 10.415], ["Cu", 7.461, 5.876, 10.632], ["Cu", 5.394, 7.239, 10.83], ["Cu", 8.685, 10.025, 10.912], ["Cu", 3.253, 8.674, 10.936], ["Cu", 4.093, 0.706, 11.088], ["Cu", 1.965, 2.104, 11.314], ["Cu", 7.484, 3.484, 11.474], ["Cu", 5.374, 4.866, 11.657], ["Cu", 3.239, 6.261, 11.753], ["Cu", 8.691, 7.687, 11.889], ["Cu", 6.621, 9.054, 12.008], ["Cu", 4.526, 10.446, 12.171], ["Cu", 7.46, 1.079, 12.303], ["Cu", 5.354, 2.486, 12.46], ["Cu", 3.22, 3.896, 12.59], ["Cu", 8.722, 5.276, 12.713], ["Cu", 6.626, 6.66, 12.908], ["Cu", 4.507, 8.056, 13.022], ["Cu", 2.389, 9.448, 13.136], ["Cu", 5.343, 0.101, 13.236], ["Cu", 3.25, 1.497, 13.402], ["Cu", 1.135, 2.882, 13.574], ["Cu", 6.624, 4.271, 13.732], ["Cu", 4.502, 5.673, 13.868], ["Cu", 2.388, 7.068, 13.985], ["Cu", 7.869, 8.458, 14.137], ["Cu", 5.775, 9.839, 14.272], ["Cu", 1.142, 0.497, 14.407], ["Cu", 6.614, 1.884, 14.55], ["Cu", 4.501, 3.286, 14.687], ["Cu", 2.388, 4.68, 14.837], ["Cu", 7.879, 6.063, 14.991], ["Cu", 5.767, 7.458, 15.133], ["Cu", 3.659, 8.847, 15.26], ["Cu", 9.135, 10.235, 15.38], ["Cu", 4.504, 0.895, 15.517], ["Cu", 2.401, 2.285, 15.664], ["Cu", 7.878, 3.675, 15.83], ["Cu", 5.768, 5.072, 15.97], ["Cu", 3.651, 6.466, 16.104], ["Cu", 9.132, 7.852, 16.241], ["Cu", 7.03, 9.24, 16.38]], "upper_crystal": {"fills_the_heights_above_A": 16.451, "vectors_A": [[7.5851, 0.0, 0.0], [2.5284, 10.727, 0.0], [-2.107, 1.3905, 0.1405]], "atoms_A": [["Cu", 4.502, -1.487, 16.38]]}}, "run_times": ["relaxations of the guest in the boundary's holes, on the learned potential PET-MAD (230 atoms): 1,070 s on 32 vCPUs (AMD EPYC).", "r²SCAN relaxation of the boundary with its guest, in our DFT code (230 atoms): 15 s on one H200.", "r²SCAN single points of the grains' perfect crystals, in our DFT code, 2 runs (1 atoms): 10 to 14 s each on one H200.", "r²SCAN relaxation of the clean boundary, in our DFT code (228 atoms): 11 s on one H200.", "relaxations of the guest in the perfect crystal's holes, on the learned potential PET-MAD (145 atoms): 118 s on 16 vCPUs (AMD EPYC).", "r²SCAN relaxation of the guest in the perfect crystal, in our DFT code, 3 runs (144 to 145 atoms): 145 to 305 s each on 16 vCPUs (AMD EPYC).", "r²SCAN single point of the perfect supercell, in our DFT code (144 atoms): 45 s on 16 vCPUs (AMD EPYC).", "r²SCAN single point of the guest in the perfect crystal, in our DFT code (145 atoms): 108 s on one H200.", "r²SCAN single point of the perfect supercell, in our DFT code (144 atoms): 127 s on one H200.", "PBEsol relaxation of the bulk, in our DFT code (1 atoms): 6 s on 16 vCPUs (AMD EPYC).", "PBEsol single point of the guest in the perfect crystal, in our DFT code (145 atoms): 56 s on one H200.", "PBEsol single point of the perfect supercell, in our DFT code (144 atoms): 35 s on one H200.", "RPBE relaxation of the bulk, in our DFT code (1 atoms): 6 s on 16 vCPUs (AMD EPYC).", "RPBE single point of the guest in the perfect crystal, in our DFT code (145 atoms): 69 s on one H200.", "RPBE single point of the perfect supercell, in our DFT code (144 atoms): 41 s on one H200.", "r²SCAN single point of the bicrystal with its guests, in our DFT code (230 atoms): 82 s on one H200.", "PBEsol single point of the bicrystal with its guests, in our DFT code (230 atoms): 57 s on one H200.", "PBEsol single points of the grains' perfect crystals, in our DFT code (1 atoms): 10 s on one H200.", "RPBE single point of the bicrystal with its guests, in our DFT code (230 atoms): 56 s on one H200.", "RPBE single points of the grains' perfect crystals, in our DFT code (1 atoms): 10 s on one H200.", "r²SCAN single point of the bicrystal, in our DFT code (228 atoms): 74 s on one H200.", "PBEsol single point of the bicrystal, in our DFT code (228 atoms): 44 s on one H200.", "RPBE single point of the bicrystal, in our DFT code (228 atoms): 41 s on one H200.", "r²SCAN transmission in our DFT code, 2 runs (331 to 332 atoms): 204 to 221 s each on one H200.", "PBEsol transmission in our DFT code (332 atoms): 194 s on one H100.", "LAK transmission in our DFT code, 2 runs (331 to 332 atoms): 230 to 726 s each on one H200.", "PBEsol transmission in our DFT code (331 atoms): 165 s on one H200.", "r²SCAN relaxation of the boundary with its guests taken out again, in our DFT code (228 atoms): 16 s on one H200."]}